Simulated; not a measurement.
{"formula": "SbAsTeSe2", "space_group": "R3m", "property": "orbital make-up of the electronic states", "method": {"name": "r²SCAN+rVV10, with Löwdin's projections of the states", "program": "our DFT code", "known_error": "In our tests on 61 crystals, our DFT code and VASP agreed within 0.05 eV on a centre and 1 point on a share nine times in ten, but another choice of orbitals often changes a share by 10 to 60% of itself, and typically moves a centre by 0.1 eV, or by 0.3 for an early metal's d and 0.7 for a metal's p."}, "notes": ["Our DFT code projects the states on free atoms' orbitals, made orthogonal by Löwdin's method, and our own script averages over energy, so counts and shares are approximate.", "A shell's centre is the mean energy of the middle 80% of its filled states, over all its element's atoms, and its marks are the means around their 10% and 90% points. Its count includes its share of the bonds, so a formally empty shell has one too.", "Energies are from the valence-band top, and states are counted down to −17 eV. A shell may have gaps between its marks, so its centre is a mean and needn't be a level. Weight in a distant band can pull a mark far out, and the centre too.", "The shares of the highest filled and the lowest empty state are means over any states that are degenerate with them. Those within 0.3 eV can differ, since a flatter band nearby can outweigh that state.", "The rest of the states lies in shells that aren't named, such as most elements' outer s, or in no orbital, as between the atoms.", "These states are calculated without spin–orbit coupling, which would split Sb 5p, Se 4p and Te 5p, and could mix or swap the make-up of the band edges.", "The remaining notes are on the crystal's structure and ground state.", "The ground state's two gaps alone don't show whether spin–orbit coupling has inverted the bands.", "Without spin–orbit coupling, a narrow gap in r²SCAN+rVV10 of a compound of Sb, Te, Hg or Tl can be too wide as well as too narrow.", "With spin–orbit coupling a gap in r²SCAN+rVV10 is usually too narrow, unless the bands are inverted, so it needn't be nearer the real one than the gap without."], "structure": {"cell": {"a": 3.994, "c": 29.117}, "sites": [["Sb", "3a", 0, 0, 0], ["As", "3a", 0, 0, 0.2115], ["Te", "3a", 0, 0, 0.8235], ["Se", "3a", 0, 0, 0.3875], ["Se", "3a", 0, 0, 0.6035]], "relaxed_in": "r²SCAN+rVV10", "starting_structure": "a calculated one, made by putting other elements into a structure from the Materials Project or the Crystallography Open Database and relaxing it with the learned potential PET-OMat"}, "values": {"filled_shells": {"Sb 5s": {"electrons_per_atom": 1.9, "centre_eV": -8.71, "lower_mark_eV": -12.9, "upper_mark_eV": -1.2}, "Sb 5p": {"electrons_per_atom": 2.5, "centre_eV": null, "lower_mark_eV": null, "upper_mark_eV": -2.4}, "As 4s": {"electrons_per_atom": 1.9, "centre_eV": -10.76, "lower_mark_eV": -14.1, "upper_mark_eV": -3.1}, "As 4p": {"electrons_per_atom": 2.9, "centre_eV": null, "lower_mark_eV": null, "upper_mark_eV": -2.1}, "Te 5s": {"electrons_per_atom": 1.9, "centre_eV": -11.35, "lower_mark_eV": -13.4, "upper_mark_eV": -7.2}, "Te 5p": {"electrons_per_atom": 4.0, "centre_eV": -3.01, "lower_mark_eV": -6.7, "upper_mark_eV": -0.9}, "Se 4p": {"electrons_per_atom": 4.4, "centre_eV": -3.1, "lower_mark_eV": -6.6, "upper_mark_eV": -0.9}}, "shares_within_0.3_eV_of_the_valence_band_top_percent": {"Se 4p": 50, "Te 5p": 22, "Sb 5s": 12, "As 4s": 4, "As 4p": 4, "Sb 5p": 3, "Te 5s": 1, "the rest": 3}, "shares_within_0.3_eV_of_the_conduction_band_bottom_percent": {"Sb 5p": 28, "As 4p": 27, "Te 5p": 15, "Se 4p": 8, "Te 5s": 4, "As 4s": 2, "Sb 5s": 1, "the rest": 14}, "shares_of_the_highest_filled_state_percent": {"Se 4p": 47, "Te 5p": 27, "Sb 5s": 13, "As 4s": 7, "Sb 5p": 1, "the rest": 4}, "shares_of_the_lowest_empty_state_percent": {"Sb 5p": 33, "As 4p": 31, "Te 5p": 9, "Te 5s": 6, "As 4s": 2, "Se 4p": 1, "Sb 5s": 1, "the rest": 18}}, "ground_state": {"method": "r²SCAN+rVV10", "program": "our DFT code", "energy_above_hull_meV_per_atom": 6, "magnetic_order": "none"}, "notes_on_the_results": {"notes": ["Part of Sb 5p lies far down, among the s bands, which pull its lower mark down to −11.8 eV, and can pull its centre too, which comes out at −4.66 eV, so neither is given as a value.", "Part of As 4p lies far down, among the s bands, which pull its lower mark down to −9.9 eV, and can pull its centre too, which comes out at −4.34 eV, so neither is given as a value."]}, "run_times": {"this_property": ["Our DFT code, r²SCAN+rVV10 single point with density of states (5 atoms, 9×9×9 k-mesh, 16×16×16 k-mesh for the density of states): 31 s on 16 vCPUs (AMD EPYC)."]}}